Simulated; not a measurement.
{"formula": "BaZn(BO3)F", "space_group": "P-6", "property": "point defect", "of": {"defect": "N on O's site"}, "method": {"name": "HSE06 supercell at one k-point, with the atoms held where r²SCAN left them after a search in PBEsol, and corrected for its size", "program": "VASP 6.6.1, with our DFT code for the band gap and the permittivities, and pydefect 0.10.1 for the correction"}, "notes": ["Charges from +1 to −1 were calculated, in a supercell of 56 atoms whose images lie 10.0 Å apart. There, at one mean-value k-point, away from Γ, VASP relaxed nine defect structures with PBEsol, and then, with r²SCAN, the best at each charge that the defect held. A relaxation stops, often at its first step in the second functional, once it is predicted to gain under 4 meV more in the first or 8 meV in the second, and that gain is counted. One that runs out of steps may have up to 50 meV left. The size correction (after Kumagai and Oba) uses a static permittivity of 8.9 to 11.7 by axis.", "Only the nearest neighbours are listed, so longer bonds may be left out.", "The remaining notes are on the crystal's structure and ground state.", "The gap in r²SCAN is typically 20 to 30% too narrow, by our tests."], "caution": "Some of these results are doubtful; see the notes after them.", "values": {"host_band_gap_eV": 5.47, "stable_charges": [1, 0, -1], "transition_levels": [{"charges": "+1/0", "above_valence_band_eV": 0.69, "below_conduction_band_eV": 4.78}, {"charges": "0/-1", "above_valence_band_eV": 2.7, "below_conduction_band_eV": 2.78}]}, "structure": {"cell": {"a": 5.062, "c": 4.294}, "sites": [["Ba", "1a", 0, 0, 0], ["Zn", "1d", "1/3", "2/3", 0.5], ["B", "1f", "2/3", "1/3", 0.5], ["O", "3k", 0.3837, 0.074, 0.5], ["F", "1c", "1/3", "2/3", 0]], "relaxed_in": "r²SCAN", "starting_structure": "a measured one from the Crystallography Open Database"}, "ground_state": {"method": "r²SCAN", "program": "our DFT code", "energy_above_hull_meV_per_atom": 8, "magnetic_order": "none"}, "notes_on_the_results": {"notes": ["VASP then ran HSE06 on three of the defect's structures and on the perfect cell, with the atoms held. Those are the states that were stable in r²SCAN or might become so, and the hybrid hasn't tested any other charge. The valence-band top is the perfect cell's highest level, moved by r²SCAN's step from its k-point to the true top, and the gap of 5.5 eV is HSE06's by our DFT code.", "As the Fermi level rises through the gap, the defect's charge goes from +1 to 0, then −1. (+1/0) lies 0.69 eV above the valence-band top and 4.78 eV below the conduction-band bottom. (0/−1) lies 2.70 eV above the valence-band top and 2.78 eV below the conduction-band bottom.", "Counting from the valence-band top, the study from r²SCAN's energies, in the same gap, has (+1/0) at 0.68 eV; (0/−1) at 2.77 eV.", "At a charge of −1, it has 1 B at 1.40 Å and 1 Zn at 1.88 Å, where O had 1 B at 1.38 Å and 1 Zn at 1.95 Å. At a charge of 0, with one unpaired electron and 72% of the atoms' spin on one N, it has 1 B at 1.42 Å and 1 Zn at 1.91 Å, where O had 1 B at 1.38 Å and 1 Zn at 1.95 Å. At a charge of +1, it has 1 B at 1.38 Å and 1 Zn at 1.94 Å, where O had 1 B at 1.38 Å and 1 Zn at 1.95 Å, and lies 0.4 Å off the site.", "At a charge of +1, HSE06 leaves a force of 0.8 eV/Å, net of any in the perfect cell, on an atom, so that state might gain up to some tenths of an eV by relaxing.", "In the study in r²SCAN, the last hole at a charge of +1 is bound hardly more deeply, if at all, than one that traps itself in the perfect crystal, which gains 0.73 eV with its self-interaction avoided. So it may belong or pass to the host, and that charge may not be stable. HSE06 often makes so wide a gap too narrow, by a few tenths of an eV or, in the widest, by over 2 eV, so levels may lie further from one edge or both than is given, and one just inside the true gap may be missed."], "on_the_method": {"known_error": "Only two deep acceptors' levels were checked, which were 0.06 and 0.13 eV deeper than measured."}}, "run_times": {"this_property": ["Our DFT code, r²SCAN single point (7 atoms, 150 k-points): 5 s on 4 vCPUs (Intel Xeon 6975P-C).", "Our DFT code, HSE06 single point with band energies (7 atoms, 80 k-points, bands at 3 k-points): 20 s on 16 vCPUs (AMD EPYC).", "Our DFT code, r²SCAN single point with band energies (7 atoms, 252 k-points, bands at 4 k-points): 7 s on 4 vCPUs (AMD EPYC).", "Our DFT code, r²SCAN DFPT Γ-point phonons, permittivity and Born charges with their ground state (7 atoms, 150 k-points, further k-points of its own for the field's response): 10 s on 16 vCPUs (AMD EPYC).", "pydefect, finite-size charge corrections, 10 runs: 2 to 4 s each on 4 vCPUs, summing to 24 s.", "Its runs, timed or not, include those on the perfect crystal, and the semilocal search for the defect's structures."]}}